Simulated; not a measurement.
{"formula": "KBaRhH6", "space_group": "F-43m", "property": "effective masses", "method": {"name": "r²SCAN without spin–orbit coupling or phonons, as the bare bands' conductivity masses, averaged over each edge's carriers at 300 K", "program": "The DFT code and BoltzTraP2 26.3.1"}, "notes": ["The distance to the next band is the least at one k-point, among the states within 0.1 eV of the edge.", "Spin–orbit coupling splits a degenerate valence top, and in our tests on nine cubic crystals made the holes' density-of-states mass 1.8 times lighter.", "The remaining notes are on the crystal's structure and ground state.", "The gap in r²SCAN is typically 20 to 30% too narrow, by our tests."], "caution": "Some of these results are doubtful; see the notes after them.", "structure": {"cell": {"a": 8.007}, "sites": [["K", "4a", 0, 0, 0], ["Ba", "4b", 0.5, 0.5, 0.5], ["Rh", "4c", 0.25, 0.25, 0.25], ["H", "24g", 0.0421, 0.25, 0.25]], "relaxed_in": "r²SCAN", "starting_structure": "a calculated one, made by putting other elements into a structure from the Materials Project or the Crystallography Open Database and relaxing it with the learned potential PET-OMat"}, "values": {"electron_mass_mₑ": 0.76, "electron_density_of_states_mass_mₑ": 1.6, "effective_density_of_conduction_states_at_300_K_per_cm3": 5.1e+19, "conduction_bottom_at": "X", "distance_to_the_next_conduction_band_eV": 2.07, "hole_mass_mₑ": 29, "hole_density_of_states_mass_mₑ": 37, "effective_density_of_valence_states_at_300_K_per_cm3": 5.7e+21, "valence_top_at": "Γ", "distance_to_the_next_valence_band_eV": 0.0}, "ground_state": {"method": "r²SCAN", "program": "dft", "energy_above_hull_meV_per_atom": 0, "magnetic_order": "none"}, "notes_on_the_results": {"notes": ["Three bands meet at the valence top, to within 5 meV.", "HSE06 puts the valence top at X, so the holes' masses may differ from these."], "on_the_method": {"known_error": "We have no test on bands as narrow as its holes', whose masses depend strongly on the functional, and whose real carriers often hop as small polarons."}}, "run_times": {"this_property": ["r²SCAN single point with band energies, 4 runs (9 atoms, 4×4×4 k-mesh): from 7 s (bands at 80 k-points) to 16 s (bands at 123 k-points) on 4 vCPUs (Intel Xeon), summing to 38 s.", "r²SCAN single point with band energies, 2 runs (9 atoms, 4×4×4 k-mesh, bands at 320 k-points): 7 to 11 s each on 16 vCPUs (Intel Xeon).", "BoltzTraP2, band interpolation and Boltzmann transport (9 atoms, 6 bands, 185 irreducible k-points): 7 s on 4 vCPUs (AMD EPYC).", "Together these used 7.8 vCPU-minutes."]}}